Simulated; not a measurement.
{"material": "amorphous Sm₀.₈Nb₀.₂O₁.₇ on GaN", "family": "amorphous insulators on GaN and silicon carbide", "design": {"channel": "GaN", "host": "Sm", "guest": "Nb", "share": 0.2, "nitrogen": 0}, "what": "one cell of amorphous Sm₀.₈Nb₀.₂O₁.₇", "formula": "Nb7Sm29O61", "method": "Quenched from the melt with the learned potential PET-MAD, which also gave the vibrations, and relaxed with its cell in r²SCAN (our DFT code). The gap with vibrations is from one snapshot, so its difference from the gap at rest is noisy. A gap is at Γ. It passes over one filled level for every 20 anions, and up to as many empty ones that are spread over fewer than ten atoms. The optical permittivity is from r²SCAN in VASP.", "check_against_measurements": {"summary": "Barriers for holes were compared with 18 photoemission values from three groups, mostly of simple oxides on GaN. A change of insulator within one group's values was 0.63 eV off, against 1.03 eV for predicting no change, but among the metal oxides alone it was hardly better than predicting no change. Barriers for electrons failed the same check (1.6 eV off, no better than no change), and oxynitrides, the interface's own dipole and the other properties are unchecked.", "properties": {"barrier for holes": {"bar": "missed, with an error in a change of 0.63 eV, where 0.5 was allowed and predicting no change gives 1.03", "least_change_taken_as_resolved": "0.65 eV"}}, "failed": {"barrier for electrons": "an error in a change of 1.63 eV, against a bar of 0.50 and 1.60 for predicting no change"}}, "known_limit": "Against 12 measured cases on GaN and SiC, ten of this method's conduction edges were within about 0.8 eV, as often high as low. MgO's was about 3 eV too low, and that of an oxide of Al and Ti 1.5 eV too high. So a change in the barrier for electrons between insulators was no better than predicting none. Where our DFT code holds a lanthanide's 4f shell in the core, it uses pslibrary's PAW files with an added f projector. That projector was set by agreement with VASP, so a repeat in VASP isn't wholly independent.", "caveats": ["The learned potential treated Sm as Y. DFT has Sm with its 4f shell in the core, so the edges leave out any 4f levels.", "By our own rule, a cell is partly crystallised if its cations' strongest Bragg peak is over half a perfect crystal's. Glassy ones have 0.15 to 0.4 of it, and some lie between.", "The hybrid's gaps of these glasses can miss those of real films by about 2 eV either way. Silica's is 9.9 eV against a measured 8.9 (Afanas'ev and Stesmans, 2000), and MgO's barriers on GaN are 2.3 eV for holes and 0.1 for electrons, against a measured 1.2 and 2.8 (Supardan and colleagues, 2019)."], "quench_ps": 13.8, "partly_crystallised": false, "density_g_cm3": 6.642, "optical_permittivity_zz": 4.182, "gap_ev": {"r2scan": 3.911, "hse06": 4.902, "dielectric_dependent_pbe0": 5.556, "dielectric_dependent_pbe0_with_vibrations": 5.409}, "cations": {"Nb": {"anions_around": 5.714, "median_bond_angstrom": 1.987}, "Sm": {"anions_around": 6.552, "median_bond_angstrom": 2.358}}, "largest_force_left_ev_angstrom": 0.138, "structure_from_learned_potential": {"lattice_angstrom": [[11.237, 0.0, 0.0], [0.0, 11.237, 0.0], [0.0, 0.0, 11.237]], "sites_fractional": [["O", 0.6136, 0.1718, 0.7407], ["Sm", 0.0115, 0.9643, 0.7699], ["Nb", 0.4395, 0.4643, 0.5447], ["Nb", 0.5966, 0.8972, 0.2865], ["O", 0.2191, 0.181, 0.4359], ["O", 0.8818, 0.3003, 0.7717], ["O", 0.8536, 0.66, 0.1486], ["Sm", 0.674, 0.3466, 0.3253], ["O", 0.2648, 0.2034, 0.1742], ["Sm", 0.3773, 0.2631, 0.3231], ["O", 0.4864, 0.3908, 0.6902], ["Sm", 0.5826, 0.14, 0.5486], ["Sm", 0.8176, 0.4179, 0.9073], ["O", 0.1021, 0.7663, 0.1329], ["O", 0.7592, 0.2295, 0.4965], ["O", 0.5044, 0.1962, 0.9982], ["O", 0.7387, 0.9511, 0.1997], ["Sm", 0.7801, 0.1355, 0.8331], ["O", 0.537, 0.2521, 0.2089], ["O", 0.2199, 0.9601, 0.1474], ["O", 0.3731, 0.8904, 0.5904], ["Nb", 0.3012, 0.0306, 0.5249], ["O", 0.5911, 0.9589, 0.62], ["Sm", 0.5715, 0.5613, 0.7947], ["O", 0.9267, 0.9514, 0.4782], ["Sm", 0.8366, 0.3914, 0.5896], ["Sm", 0.0688, 0.8155, 0.51], ["O", 0.7717, 0.2398, 0.9975], ["O", 0.772, 0.208, 0.2301], ["Sm", 0.7908, 0.6464, 0.331], ["O", 0.817, 0.9475, 0.7408], ["O", 0.1022, 0.4759, 0.2114], ["O", 0.4269, 0.0807, 0.4269], ["O", 0.2844, 0.4268, 0.4941], ["Sm", 0.3567, 0.0453, 0.0364], ["Sm", 0.0968, 0.5334, 0.3951], ["O", 0.1977, 0.9461, 0.4054], ["O", 0.3878, 0.4262, 0.1841], ["O", 0.6194, 0.4232, 0.9365], ["Sm", 0.4915, 0.6075, 0.2318], ["O", 0.4422, 0.607, 0.6434], ["O", 0.6649, 0.0126, 0.4056], ["O", 0.9948, 0.2032, 0.2964], ["Sm", 0.6052, 0.9111, 0.8082], ["Sm", 0.832, 0.702, 0.7782], ["Sm", 0.7618, 0.8126, 0.0578], ["Sm", 0.2639, 0.8062, 0.2737], ["O", 0.3303, 0.1513, 0.6444], ["O", 0.6202, 0.4705, 0.177], ["Sm", 0.6495, 0.1119, 0.1083], ["O", 0.1591, 0.945, 0.6451], ["O", 0.0215, 0.4138, 0.5358], ["O", 0.9436, 0.8429, 0.9546], ["O", 0.3644, 0.8421, 0.9741], ["O", 0.4998, 0.9889, 0.1774], ["Sm", 0.2244, 0.3769, 0.0735], ["Sm", 0.4383, 0.2262, 0.8109], ["Sm", 0.7568, 0.8901, 0.555], ["O", 0.3849, 0.3798, 0.9568], ["O", 0.5166, 0.3273, 0.4565], ["O", 0.7591, 0.5157, 0.7385], ["O", 0.4271, 0.0213, 0.8473], ["O", 0.0689, 0.1583, 0.7072], ["Nb", 0.0692, 0.9079, 0.0507], ["Sm", 0.1127, 0.5797, 0.7914], ["Sm", 0.1434, 0.0909, 0.279], ["O", 0.6646, 0.7404, 0.6659], ["O", 0.7743, 0.4785, 0.4219], ["O", 0.1883, 0.5608, 0.9756], ["O", 0.9447, 0.5774, 0.8947], ["O", 0.2622, 0.7027, 0.8121], ["O", 0.3283, 0.6706, 0.1502], ["O", 0.4692, 0.6116, 0.9558], ["O", 0.2185, 0.2042, 0.9248], ["O", 0.4503, 0.8063, 0.3412], ["O", 0.6742, 0.7799, 0.4168], ["Sm", 0.5084, 0.7538, 0.5314], ["Nb", 0.5148, 0.3651, 0.0641], ["Nb", 0.3268, 0.6806, 0.9783], ["Sm", 0.8491, 0.101, 0.3739], ["O", 0.6819, 0.7386, 0.8982], ["O", 0.6259, 0.7497, 0.1924], ["O", 0.9575, 0.6715, 0.4195], ["O", 0.6959, 0.9942, 0.9554], ["O", 0.973, 0.1131, 0.9171], ["O", 0.1993, 0.6941, 0.4173], ["Sm", 0.9295, 0.2064, 0.1088], ["Nb", 0.0743, 0.2448, 0.8524], ["O", 0.1413, 0.3841, 0.7657], ["Sm", 0.0194, 0.5956, 0.0842], ["O", 0.0083, 0.7421, 0.6937], ["Sm", 0.1592, 0.2882, 0.5866], ["Sm", 0.2963, 0.8919, 0.7786], ["O", 0.9897, 0.0159, 0.1501], ["O", 0.0165, 0.3463, 0.9953], ["O", 0.5061, 0.5682, 0.4247], ["O", 0.1569, 0.9489, 0.9096]]}, "structure_after_r2scan": {"lattice_angstrom": [[11.647, -0.657, 0.372], [-0.657, 11.465, -0.172], [0.372, -0.172, 11.259]], "sites_fractional": [["O", 0.6713, 0.2405, 0.6931], ["Sm", 0.0321, 0.9849, 0.8002], ["Nb", 0.4605, 0.4433, 0.5441], ["Nb", 0.5937, 0.8831, 0.2799], ["O", 0.2306, 0.1497, 0.4818], ["O", 0.8867, 0.3108, 0.7641], ["O", 0.8602, 0.6687, 0.1693], ["Sm", 0.7009, 0.3301, 0.306], ["O", 0.2623, 0.1797, 0.2097], ["Sm", 0.3809, 0.2417, 0.3452], ["O", 0.4903, 0.3869, 0.6916], ["Sm", 0.5877, 0.1269, 0.5411], ["Sm", 0.7835, 0.4206, 0.8922], ["O", 0.1012, 0.7559, 0.118], ["O", 0.7605, 0.2192, 0.4518], ["O", 0.4086, 0.2607, 0.9985], ["O", 0.7432, 0.9458, 0.1945], ["Sm", 0.7825, 0.1223, 0.7952], ["O", 0.5509, 0.2269, 0.1851], ["O", 0.2097, 0.9504, 0.1884], ["O", 0.3947, 0.8868, 0.5995], ["Nb", 0.3116, 0.0147, 0.5419], ["O", 0.6619, 0.004, 0.6722], ["Sm", 0.5452, 0.5743, 0.8038], ["O", 0.9482, 0.9628, 0.436], ["Sm", 0.8115, 0.3691, 0.5903], ["Sm", 0.0463, 0.8082, 0.5109], ["O", 0.6761, 0.2241, 0.9388], ["O", 0.8042, 0.2086, 0.1873], ["Sm", 0.763, 0.643, 0.343], ["O", 0.8759, 0.9094, 0.7108], ["O", 0.0803, 0.4309, 0.1814], ["O", 0.4303, 0.0735, 0.4233], ["O", 0.3176, 0.385, 0.4879], ["Sm", 0.358, 0.0516, 0.0789], ["Sm", 0.0257, 0.4891, 0.3691], ["O", 0.2181, 0.9142, 0.429], ["O", 0.411, 0.4081, 0.1884], ["O", 0.5872, 0.4234, 0.9325], ["Sm", 0.4844, 0.6012, 0.2313], ["O", 0.4238, 0.5806, 0.6353], ["O", 0.6572, 0.9957, 0.4044], ["O", 0.0123, 0.2134, 0.3297], ["Sm", 0.6041, 0.8729, 0.8223], ["Sm", 0.8362, 0.6935, 0.7314], ["Sm", 0.7842, 0.8006, 0.0481], ["Sm", 0.2523, 0.7794, 0.2594], ["O", 0.4018, 0.1135, 0.6648], ["O", 0.6378, 0.4633, 0.1728], ["Sm", 0.6715, 0.0908, 0.0839], ["O", 0.1877, 0.9642, 0.6698], ["O", 0.0103, 0.4105, 0.5431], ["O", 0.969, 0.8628, 0.9634], ["O", 0.3457, 0.8298, 0.0514], ["O", 0.5148, 0.978, 0.1838], ["Sm", 0.2591, 0.419, 0.0637], ["Sm", 0.5055, 0.2254, 0.8148], ["Sm", 0.7689, 0.8894, 0.5444], ["O", 0.4036, 0.5479, 0.9554], ["O", 0.546, 0.3204, 0.4523], ["O", 0.7426, 0.508, 0.7193], ["O", 0.4683, 0.0272, 0.897], ["O", 0.056, 0.1701, 0.7195], ["Nb", 0.0865, 0.9096, 0.071], ["Sm", 0.1057, 0.5906, 0.7815], ["Sm", 0.125, 0.0628, 0.3308], ["O", 0.6424, 0.7484, 0.6611], ["O", 0.8281, 0.4689, 0.3871], ["O", 0.176, 0.5615, 0.9693], ["O", 0.9289, 0.589, 0.8847], ["O", 0.2223, 0.7436, 0.8508], ["O", 0.3123, 0.6208, 0.1535], ["O", 0.4411, 0.7469, 0.8449], ["O", 0.1425, 0.2732, 0.9724], ["O", 0.4434, 0.7783, 0.3322], ["O", 0.6544, 0.7825, 0.4086], ["Sm", 0.4948, 0.7377, 0.5334], ["Nb", 0.5305, 0.353, 0.0821], ["Nb", 0.3182, 0.6864, 0.9707], ["Sm", 0.8452, 0.0805, 0.3317], ["O", 0.6935, 0.7126, 0.8922], ["O", 0.6244, 0.7431, 0.1794], ["O", 0.8584, 0.7182, 0.5054], ["O", 0.7283, 0.9707, 0.9393], ["O", 0.9462, 0.1357, 0.9204], ["O", 0.1109, 0.6719, 0.3795], ["Sm", 0.0007, 0.2376, 0.1282], ["Nb", 0.0315, 0.2824, 0.8564], ["O", 0.1348, 0.3937, 0.76], ["Sm", 0.0005, 0.5745, 0.0703], ["O", 0.0298, 0.717, 0.6795], ["Sm", 0.1393, 0.2937, 0.5831], ["Sm", 0.3257, 0.9135, 0.7982], ["O", 0.003, 0.0198, 0.1633], ["O", 0.9447, 0.373, 0.9851], ["O", 0.5368, 0.5551, 0.4227], ["O", 0.1902, 0.9867, 0.9501]]}, "run_times": ["r²SCAN and HSE06 on the channel's crystal in our DFT code (4 atoms): 11 s on 16 vCPUs (Intel Xeon).", "melt, quench and vibrations of the glass with PET-MAD, 6 runs (97 atoms): 1,228 to 1,365 s each on 4 vCPUs (AMD EPYC).", "r²SCAN relaxation of the glass in our DFT code, 6 runs (97 atoms): 435 to 869 s each on 16 vCPUs (Intel Xeon).", "levels of the glass in our DFT code, once with HSE06 and twice with dielectric-dependent PBE0, 6 runs (97 atoms): 341 to 503 s each on 16 vCPUs (Intel Xeon).", "melt and quench of the insulator on the channel with PET-MAD, 10 runs (274 atoms): 863 to 1,478 s each on 16 vCPUs (AMD EPYC).", "r²SCAN relaxation of the stack in our DFT code, 10 runs (364 atoms): 474 to 1,004 s each on 16 vCPUs (Intel Xeon)."]}